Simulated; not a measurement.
{"formula": "YIn2AlSe6", "space_group": "C2/c", "property": "relaxed structure and formation energy", "method": {"name": "r²SCAN+rVV10", "program": "dft"}, "notes": ["The hull is built from a list of measured and predicted phases of these elements, in the same method. Most of those were relaxed by a learned potential and then loosely by DFT, which in a few left the potential's cell as it was.", "In our tests the cohesive energies of 22 transition metals missed by 0.4 eV per atom on average, and a compound carries its elements' errors in proportion.", "A label such as Se1 counts that element's sites, in the structure's order.", "Our list of phases has no other structure of this formula, so none was compared.", "The gap in r²SCAN+rVV10 is typically 20 to 30% too narrow, by our tests."], "structure": {"cell": {"a": 12.682, "b": 13.592, "c": 6.95, "beta": 111.09}, "sites": [["Y", "4e", 0, 0.0944, 0.25], ["In", "8f", 0.112, 0.4113, 0.1499], ["Al", "4e", 0, 0.8308, 0.25], ["Se", "8f", 0.1271, 0.2263, 0.079], ["Se", "8f", 0.1326, 0.0646, 0.6712], ["Se", "8f", 0.1212, 0.4091, 0.5345]], "relaxed_in": "r²SCAN+rVV10", "before_relaxation": {"source": "a calculated one from the Alexandria database", "space_group": "C2/c", "cell": {"a": 13.762, "b": 13.816, "c": 7.026, "beta": 110.43}, "sites": [["Y", "4e", 0, 0.0868, 0.25], ["In", "8f", 0.0844, 0.4042, 0.117], ["Al", "4e", 0, 0.8404, 0.25], ["Se", "8f", 0.1188, 0.2245, 0.0704], ["Se", "8f", 0.1257, 0.0624, 0.6685], ["Se", "8f", 0.1268, 0.4219, 0.5185]]}}, "values": {"formation_energy_eV_per_atom": -1.063, "energy_above_hull_meV_per_atom": 77, "cohesive_energy_eV_per_atom": 4.02, "band_gap_eV": 1.58, "gap_is_direct": false, "least_direct_gap_eV": 1.72, "density_g_per_cm3": 4.87, "volume_Å3_per_atom": 27.94, "magnetic_order": "none", "dimensions_of_bonding": 3, "is_polar": false, "nearest_neighbours_Å": {"Al–Se": 2.4, "In–Se": 2.58, "Y–Se": 2.83}, "neighbours": {"Y": "6 Se (2 at 2.83, 2 at 2.91 and 2 at 2.93 Å) [YSe₆ octahedron, angles 82 to 107°]", "In": "5 Se at 2.58 to 3.04 Å", "Al": "4 Se (2 at 2.40 and 2 at 2.41 Å) [AlSe₄, with angles of 97, 105, 108 and 142°]", "Se1": "1 Al at 2.40 Å, 1 In at 2.58 Å (Al–Se–In 115°) and 1 Y at 2.93 Å", "Se2": "1 Al at 2.41 Å, 2 Y at 2.83 and 2.91 Å and 1 In at 3.04 Å", "Se3": "3 In (1 at 2.59, 1 at 2.63 and 1 at 2.77 Å)"}, "shortest_distances_of_other_pairs_Å": {"Y–Al": 3.58, "In–In": 3.59}, "lowest_mixture_of_other_formulas": [{"formula": "InAlSe3", "space_group": "P6_1", "share_of_atoms": 0.5, "formation_energy_eV_per_atom": -0.847, "structure_is_from": "the Materials Project"}, {"formula": "In2Se3", "space_group": "I4_1/amd", "share_of_atoms": 0.25, "formation_energy_eV_per_atom": -0.674, "structure_is_by_analogy": true}, {"formula": "Y2Se3", "space_group": "Fddd", "share_of_atoms": 0.25, "formation_energy_eV_per_atom": -2.192, "structure_is_from": "the Materials Project"}], "energy_above_that_mixture_meV_per_atom": 77}, "notes_on_the_results": {"notes": ["DFT reaches this structure both by itself and after a learned potential has taken the relaxation's first steps. No distortion of lower symmetry was looked for, except any that an order of spins or orbitals brings, so the crystal may be unstable against one.", "Through its 6 Se, Y shares edges with 2 Y and 3 Al, and corners with 6 In. Through its 5 Se, In shares edges with 2 In, and corners with 3 Y, 2 In (In–Se–In 108°) and 2 Al. Through its 4 Se, Al shares edges with 3 Y, and corners with 4 In.", "The crystal's strongest bonds, judged by their lengths, formed layers before its relaxation, and now form a three-dimensional network. A bond that joins them, In–Se, has shortened from 3.77 to 3.04 Å.", "The formation energy is relative to hcp Y (ferromagnetic in r²SCAN+rVV10, unlike the real metal; the moments lower that metal by about 40 meV per Y atom), fcc In, fcc Al and trigonal Se.", "No moments survive from a start with parallel spins.", "The band gap is indirect, from Γ to the zone-boundary point k = (0, 1, 0). The least direct gap lies at Γ. Here k is in the reciprocal axes of the conventional cell."], "on_the_method": {"known_error": "On compounds with a large volume per atom in our tests, it missed measured formation enthalpies by 0.06 eV per atom and volumes by 1.7% on average. Its competing phases and elements may have used any of our builds. Put on one zero, their energies agreed within 0.13 meV per atom in nine of ten, but about one magnetic run in fifty ended in another state."}}, "run_times": {"relaxation_and_ground_state": ["The learned potential PET-MAD, first guess at the structure, which DFT may not use (20 atoms): 19 s on 4 vCPUs (Intel Xeon).", "r²SCAN+rVV10 single point, 3 runs (20 atoms): from 10 s (18 k-points, spin-polarised) to 14 s (75 k-points) on 16 vCPUs (AMD EPYC), summing to 34 s.", "r²SCAN+rVV10 relaxation, 3 runs (20 atoms): from 7 s (12 k-points, 2 steps) to 58 s (18 k-points, 8 steps) on 16 vCPUs (AMD EPYC), summing to 83 s.", "r²SCAN+rVV10 single point with band energies, 2 runs (20 atoms, 24 k-points): 10 s (bands at 21 k-points) and 23 s (bands at 61 k-points) on 16 vCPUs (AMD EPYC).", "Together these used 41 vCPU-minutes."]}}